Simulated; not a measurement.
{"formula": "Y2Sc2Si2O", "space_group": "I4/mmm", "property": "optical response and colour of a metal", "method": {"name": "r²SCAN", "program": "dft", "known_error": "In our tests on 21 metals, its reflectance near 633 nm missed the measured one by 4 percentage points in the median, but by 19 to 28 in copper, TiN and AuAl₂, and in an earlier test by 38 in VN."}, "notes": ["The spectrum is that of independent particles, without local fields or spin–orbit coupling. The free electrons' damping isn't calculated, but taken as 0.1 eV. The transitions between bands are smeared by 0.1 eV, and their lifetimes, which would smooth peaks and dips, are left out.", "A reflectance is a flat surface's at normal incidence, and the colour is that of its mirror reflection in daylight. They and ε are means over polarisations. The film is free-standing and has that mean ε, and the sunlight is AM1.5G. The sphere is far smaller than the wavelength, and a value for a range is a mean over photon energy. The dip is the lowest clear local minimum from 390 to 750 nm, and its place is only rough.", "These are the figures of the magnetic order that is given, and can change much with that order. The plasma energy and colour can be far off if the moments are false.", "The lowest plasmon is taken as the first energy at which ε₁ rises through zero with an ε₂ under 2, or under 5 if that zero is sharp. The strongest peak of energy loss can lie far higher. Over 8 eV ε₁ often grazes zero, so the plasmon can be many eV wide, and another zero could have counted. Its energy hasn't been tested against measurement.", "The remaining notes are on the crystal's structure and ground state.", "r²SCAN can give a metal moments that are too large, or that the real one lacks, and can choose the wrong order."], "values": {"unscreened_plasma_energy_of_free_electrons_eV": 2.51, "least_unscreened_plasma_energy_over_polarisations_eV": 2.25, "polarisation_of_plasmon_and_onset": "across c", "lowest_plasmon_eV": 14.74, "interband_onset_eV": null, "reflectance_percent": {"450 nm": 38, "550 nm": 48, "633 nm": 45, "650 nm": 44}, "permittivity_at_633_nm": {"ε1": 7.4, "ε2": 16}, "dip_in_reflectance": {"wavelength_nm": 400, "reflectance_percent": 35}, "interband_ε2": {"0.5 eV": 39, "0.75 eV": 21, "1 eV": 15, "1.25 eV": 13, "1.5 eV": 14, "2 eV": 16, "3 eV": 9.0, "5 eV": 7.0}, "colour_CIELAB": {"L*": 74, "a*": -5, "b*": 8, "C*": 10}, "sunlight_absorbed_by_an_opaque_piece_percent": 55, "daylight_through_a_10_nm_film_percent": 28, "width_of_hyperbolic_range_eV": 0.0, "absorption_of_a_small_sphere_in_water_um2_per_um3": {"400 to 700 nm": 17, "700 to 1350 nm": 6.4}, "mean_interband_ε2_from_800_to_2500_nm": 19}, "structure": {"cell": {"a": 4.211, "c": 15.444}, "sites": [["Y", "4e", 0, 0, 0.1741], ["Sc", "4c", 0, 0.5, 0], ["Si", "4e", 0, 0, 0.3708], ["O", "2a", 0, 0, 0]], "relaxed_in": "r²SCAN", "starting_structure": "a guess, made by putting other elements into another crystal's structure, and relaxing or resizing it with learned potentials"}, "ground_state": {"method": "r²SCAN", "program": "dft", "energy_above_hull_meV_per_atom": 0, "magnetic_order": "ferromagnetic"}, "notes_on_the_results": {"notes": ["The free electrons' plasma energy is 2.51 eV (2.6 across c and 2.2 along c). The plasmon is given for light polarised across c, where the crystal conducts best. That polarisation's ε₁ first rises through zero at 0.96 eV, but with an ε₂ of 16 that is too damped to count as a plasmon. The lowest zero that is sharp, or has little loss, is the plasmon at 14.74 eV.", "Up to 8 eV, the mean ε₂ of the transitions between bands has local peaks of 40 at 0.5 eV, 17 at 2.1 eV and 8.9 at 5.8 eV. For light polarised across c, the ε₂ of the transitions between bands is already over 1 at 0.3 eV, the lowest energy that is looked at, so no onset is given. A clear window, in which it stays under 1 just above the plasmon, is looked for only where the plasmon lies under 5 eV.", "At 633 nm, depending on the polarisation, it reflects 44% across c and 46% along c, a contrast of 2 points.", "The absorption of a small sphere of it in water has no strong, clear peak between 0.5 and 5 eV, but rises to 55 μm² per μm³ by 5 eV. The sphere's plasmon needs ε₁ near −3.5 and a small ε₂.", "From 4.11 eV to 4.59 eV, ε₁ is negative for one polarisation and positive for another, and that is the widest of several such stretches. But to count as hyperbolic it has to be larger in size than ε₂ in both, and no such range is 0.05 eV wide. Within that stretch it comes nearest at 4.40 eV, where ε is −0.68 + 8.0i across c and 1.4 + 8.0i along c."]}, "run_times": {"this_property": ["r²SCAN single point with independent-particle optics (7 atoms, 800 k-points, 60 empty bands, k·p interpolation between the k-points, spin-polarised): 40 min on 4 vCPUs (AMD EPYC)."]}}